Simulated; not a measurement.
{"formula": "Sr3AsN", "space_group": "Pm-3m", "property": "Bader charges", "method": {"name": "r²SCAN+rVV10, with Bader's analysis of the density", "program": "our DFT code", "known_error": "In our tests on over 100 crystals, our DFT code's and VASP's mean charges of an element differed by 0.01 e in the median, and by about 0.3 e at most, in perchlorates, where our DFT code's match a calculation with all the electrons."}, "notes": ["A Bader charge is not an oxidation state: in a salt it's usually smaller, and in an alloy it also counts how the atoms share the space.", "Our own script averages the atoms' charges, and gives any maximum of the density on a bond between two like atoms of a non-metal or metalloid to those atoms."], "caution": "The crystal's structure or ground state is in some doubt; see the notes after the results.", "structure": {"cell": {"a": 5.065}, "sites": [["Sr", "3c", 0, 0.5, 0.5], ["As", "1a", 0, 0, 0], ["N", "1b", 0.5, 0.5, 0.5]], "relaxed_in": "r²SCAN+rVV10", "starting_structure": "a calculated one from the Materials Project"}, "values": {"mean_charges_e": {"Sr": 1.37, "As": -2.09, "N": -2.03}, "mean_basin_volumes_Å3": {"Sr": 20.1, "As": 50.1, "N": 19.5}}, "ground_state": {"method": "r²SCAN+rVV10", "program": "our DFT code", "energy_above_hull_meV_per_atom": 27, "magnetic_order": "none"}, "notes_on_the_results": {"notes": ["The remaining notes are on the crystal's structure and ground state.", "The crystal lies 27 meV per atom above another structure of this formula, one built by analogy with a form of Ca₃AsN, in space group Pnma.", "At its size, the gap in r²SCAN+rVV10 is typically 20 to 40% too narrow, by our tests, and can be under half the real one."]}, "run_times": {"this_property": ["Our DFT code, r²SCAN+rVV10 single point with Bader charges (5 atoms, 500 k-points): 8 s on 4 vCPUs (AMD EPYC)."]}}